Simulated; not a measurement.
{"formula": "AgIn2AsS2", "space_group": "I-4m2", "property": "Seebeck coefficient against doping and temperature", "of": {"carriers": "electrons"}, "method": {"name": "Boltzmann equation at a constant relaxation time, on r²SCAN's bands with spin–orbit coupling and without rVV10", "program": "The DFT code and BoltzTraP2 26.3.1", "known_error": "In our tests on 18 doped crystals with gaps under 1 eV in r²SCAN, it missed 76 measured coefficients by 24 μV/K in the median, and nine in ten by under 100. Our checks add no k-points between the lines that a note describes, so a value can occasionally be off by several times what they show, above all where many bands cross near an edge, as in a supercell."}, "notes": ["The undoped values hang on the gap, and the coefficient above all on the assumption that electrons and holes have the same relaxation time. At 300 K they hold only for a perfect crystal, since a real one's defects can outnumber so few carriers.", "Each mass is that of one parabolic band with as many electrons and the same conductivity or Seebeck coefficient. Those are of the electrons alone, and count the undoped crystal's own among them.", "The values without an axis are for grains of all orientations side by side.", "While one sign of carrier conducts, the coefficient depends on how the relaxation time changes with energy, and not on its length. The second set of values has scattering in proportion to the density of states, which in doped crystals missed measurements by more, nearly always falling short, and sometimes had the wrong sign.", "Doping only moves the Fermi level in the static crystal's bands, which is crude at 10²¹ per cm³. Phonon drag and polarons are left out, and whether the crystal can be so doped or so heated isn't calculated.", "The remaining notes are on the crystal's structure and ground state.", "r²SCAN+rVV10 puts Cu's and Ag's filled d levels too high, so such a compound's gap is typically 0.6 to 1.1 eV too narrow, and can close."], "caution": "Some of these results are doubtful; see the notes after them.", "structure": {"cell": {"a": 4.153, "c": 17.762}, "sites": [["Ag", "2a", 0, 0, 0], ["In", "4e", 0, 0, 0.3378], ["As", "2c", 0, 0.5, 0.25], ["S", "4f", 0, 0.5, 0.5826]], "relaxed_in": "r²SCAN+rVV10", "starting_structure": "a calculated one, made by putting other elements into a structure from the Materials Project or the Crystallography Open Database and relaxing it with the learned potential PET-OMat"}, "values": {"net_doping_per_cm3": [1e+18, 1e+19, 1e+20, 1e+21], "seebeck_coefficient_microvolt_per_K": {"300 K": [-163, -58, null, null], "600 K": [-188, -112, null, null], "900 K": [-124, -139, null, null]}, "seebeck_coefficient_with_scattering_by_density_of_states_microvolt_per_K": {"300 K": [-104, -13, null, null], "600 K": [-151, -42, null, null], "900 K": [-115, -69, null, null]}, "seebeck_coefficient_by_axis_microvolt_per_K": {"a": {"300 K": [-162, -57, null, null], "600 K": [-186, -111, null, null], "900 K": [-118, -136, null, null]}, "c": {"300 K": [-168, -61, null, null], "600 K": [-196, -117, null, null], "900 K": [-141, -146, null, null]}}, "conductivity_over_relaxation_time_1e18_per_ohm_m_s": {"300 K": [0.34, 2.3, null, null], "600 K": [0.43, 2.1, null, null], "900 K": [1.2, 2.2, null, null]}, "conductivity_over_relaxation_time_by_axis_1e18_per_ohm_m_s": {"a": {"300 K": [0.37, 2.5, null, null], "600 K": [0.47, 2.3, null, null], "900 K": [1.3, 2.3, null, null]}, "c": {"300 K": [0.26, 1.9, null, null], "600 K": [0.34, 1.7, null, null], "900 K": [0.97, 1.8, null, null]}}, "undoped_seebeck_coefficient_microvolt_per_K": {"300 K": -342, "600 K": -164, "900 K": -115}, "undoped_seebeck_coefficient_with_scattering_by_density_of_states_microvolt_per_K": {"300 K": -412, "600 K": -186, "900 K": -121}, "undoped_seebeck_coefficient_by_axis_microvolt_per_K": {"a": {"300 K": -341, "600 K": -160, "900 K": -108}, "c": {"300 K": -345, "600 K": -174, "900 K": -134}}, "undoped_conductivity_over_relaxation_time_1e18_per_ohm_m_s": {"300 K": 0.0085, "600 K": 0.29, "900 K": 1.1}, "undoped_conductivity_over_relaxation_time_by_axis_1e18_per_ohm_m_s": {"a": {"300 K": 0.0095, "600 K": 0.32, "900 K": 1.2}, "c": {"300 K": 0.0064, "600 K": 0.23, "900 K": 0.91}}, "undoped_carriers_of_each_sign_per_cm3": {"300 K": 2.1e+16, "600 K": 9.5e+17, "900 K": 4.8e+18}, "fermi_level_above_the_conduction_band_bottom_eV": {"300 K": [0.04, 0.18, null, null], "600 K": [0.01, 0.16, null, null], "900 K": [0.06, 0.14, null, null]}, "conductivity_mass_in_electron_masses": {"300 K": [0.084, 0.12, null, null], "600 K": [0.11, 0.13, null, null], "900 K": [0.14, 0.15, null, null]}, "seebeck_mass_in_electron_masses": {"300 K": [0.069, 0.091, null, null], "600 K": [0.081, 0.097, null, null], "900 K": [0.099, 0.11, null, null]}, "highest_power_factor_over_relaxation_time_1e10_W_per_m_K2_s": {"300 K": 0.92, "600 K": 2.7, "900 K": 5.2}, "doping_at_that_power_factor_per_cm3": {"300 K": 2e+18, "600 K": 1e+19, "900 K": 5e+19}, "seebeck_coefficient_at_that_power_factor_microvolt_per_K": {"300 K": -132, "600 K": -109, "900 K": -91}, "with_a_coefficient_of_at_least_100_microvolt_per_K": {"highest_power_factor_over_relaxation_time_1e10_W_per_m_K2_s": {"900 K": 5.2}, "doping_at_that_power_factor_per_cm3": {"900 K": 3e+19}, "seebeck_coefficient_at_that_power_factor_microvolt_per_K": {"900 K": -101}}, "gap_of_these_bands_eV": 0.26}, "ground_state": {"method": "r²SCAN+rVV10", "program": "dft", "energy_above_hull_meV_per_atom": 54, "magnetic_order": "none"}, "notes_on_the_results": {"notes": ["The undoped crystal's own electrons and holes change the coefficient by 10 μV/K or more up to 10¹⁸ per cm³ at 600 K and up to 10¹⁹ at 900 K, and the second set's often at heavier doping and lower temperature too. Those values hang on the gap, and on giving electrons and holes the same relaxation time. r²SCAN usually makes a gap too narrow. HSE06 gives these bands a gap of 0.77 eV.", "The bands have a gap of 0.26 eV, against a gap of 0.28 eV without spin–orbit coupling.", "Within 0.3 eV of their bottom, the conduction bands have minima at Γ (one valley).", "The sums count the calculated bands' states within 1.2 eV of the band edges, with BoltzTraP2's limit on the Fermi function's argument (fd._FD_XMAX) set to 60. For the second set, our script finds the mean squared velocity at each energy in bins of 0.005 meV, on up to eight randomly shifted k-meshes.", "BoltzTraP2 interpolated the bands from 377 k-points that symmetry leaves distinct, and misses further points near the edges by about 2 meV. The crystal's lattice planes lie up to 8.9 Å apart, so each k-point near a band edge was put on a line of 12 across the zone, at right angles to those planes. As a check, the sums were repeated with lines of half as many, and with a Fourier series that is smoother from one line to the next, and on a coarser mesh of the interpolated bands, each time with other random shifts. That changes the given tables of Seebeck coefficients and conductivities by 3% or less, with a coefficient's size taken as at least 86 μV/K and at most 500.", "A null Seebeck coefficient at one doping is where the Fermi level would lie over 0.5 eV beyond the gap, which wasn't calculated.", "The highest power factor is sought among the dopings of 10¹⁷ to 10²¹ per cm³ that give the coefficient the carriers' own sign, and leave the Fermi level within 0.5 eV of the gap. At 900 K its coefficient is under 100 μV/K in size, so the carriers' own conduction of heat would leave a poor thermoelectric."]}, "run_times": {"this_property": ["r²SCAN single point, 2 runs (6 atoms): 6 s (64 k-points) and 10 s (243 k-points) on 4 vCPUs (Intel Xeon).", "r²SCAN single point with band energies, 3 runs (6 atoms, 144 k-points): from 9 s (bands at 3 k-points) to 32 s (bands at 87 k-points) on 4 vCPUs, summing to 57 s.", "r²SCAN+SOC single point with band energies, 3 runs (6 atoms, 147 k-points): from 11 s (bands at 30 k-points) to 19 s (bands at 89 k-points) on 16 vCPUs (AMD EPYC), summing to 44 s.", "r²SCAN+SOC single point with band energies, 2 runs (6 atoms, 147 k-points): 26 s (bands at 15 k-points) and 3.2 min (bands at 226 k-points) on 4 vCPUs.", "BoltzTraP2, band interpolation and Boltzmann transport, 4 runs (6 atoms, 10 bands): from 18 s to 53 s (both of those: 377 irreducible k-points) on 4 vCPUs (Intel Xeon), summing to 2.2 min.", "BoltzTraP2, band interpolation and search for valleys (6 atoms, 10 bands, 157 irreducible k-points): 8 s on 4 vCPUs (AMD EPYC).", "Together these used 40 vCPU-minutes."]}}